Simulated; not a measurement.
{"formula": "YPd6Au2", "space_group": "P4_2/mnm", "property": "plasma frequency and Fermi velocity", "method": {"name": "r²SCAN", "program": "The DFT code and BoltzTraP2 26.3.1", "known_error": "In our tests on 28 metals, its plasma frequencies missed the measured ones by 13% in the median and were mostly too high, most of all in the magnets Fe and FeSn, at 1.7 and 2.6 times the measured."}, "notes": ["BoltzTraP2 interpolated the bands from 1211 irreducible k-points. The sums over the Fermi surface are at 300 K, without spin–orbit coupling. The plasma frequency is Drude's, unscreened. All electrons are taken to have one mean free path λ, which isn't calculated. Correlations that make electrons heavier are left out."], "structure": {"cell": {"a": 8.464, "c": 4.145}, "sites": [["Y", "2a", 0, 0, 0], ["Pd", "4f", 0.3343, 0.3343, 0], ["Pd", "8i", 0.005, 0.3362, 0], ["Au", "4g", 0.3239, 0.6761, 0]], "relaxed_in": "r²SCAN", "starting_structure": "a calculated one from the Alexandria database"}, "values": {"plasma_frequency_eV": 4.09, "rms_fermi_velocity_1e5_m_per_s": 5.53, "resistivity_times_mean_free_path_1e-16_ohm_m2": 18.2, "lowest_plasma_frequency_eV": 3.53, "highest_plasma_frequency_eV": 4.34, "resistivity_times_mean_free_path_along_best_axis_1e-16_ohm_m2": 16.5, "resistivity_times_mean_free_path_along_worst_axis_1e-16_ohm_m2": 22.7}, "ground_state": {"method": "r²SCAN", "program": "dft", "energy_above_hull_meV_per_atom": 0, "magnetic_order": "none"}, "notes_on_the_results": {"notes": ["The plasma frequency is 4.34 eV in the ab plane and 3.53 along c, with a root mean square of 4.09. On their own k-mesh, these sums have 0.34 states per eV and atom at the Fermi level.", "The resistivity times λ is 16.5 × 10⁻¹⁶ Ω m² in the ab plane and 22.7 along c, with a harmonic mean of 18.2."]}, "run_times": {"this_property": ["r²SCAN single point with band energies, 11 runs (18 atoms, 160 k-points): from 8 s (bands at 40 k-points) to 1.8 min (bands at 320 k-points) on 16 vCPUs, summing to 6.8 min.", "BoltzTraP2, band interpolation and Boltzmann transport, 5 runs (18 atoms): from 6 s (9 bands, 40 irreducible k-points) to 23 s (11 bands, 1,211 irreducible k-points) on 4 vCPUs (AMD EPYC), summing to 55 s.", "Together these used 1.9 vCPU-hours."]}}